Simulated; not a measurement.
{"formula": "K6BaO4", "space_group": "P6_3mc", "property": "spin–orbit splittings at the band edges", "method": {"name": "r²SCAN with spin–orbit coupling", "program": "dft", "known_error": "In our tests on 11 semiconductors with no atom heavier than tellurium, r²SCAN's split-off energies were typically 5% under the measured ones (in Carrier and Wei, arXiv:cond-mat/0403409), while its gaps are usually too narrow, and its spin splittings have had only one test against measurement (Sakano et al., arXiv:1205.3005)."}, "notes": ["The bands, and so the gap, were made self-consistent with spin–orbit coupling, with no atom moved.", "The remaining notes are on the crystal's structure and ground state.", "The gap in r²SCAN is typically 20 to 30% too narrow, by our tests."], "values": {"r²SCAN_gap_without_the_coupling_eV": 2.31, "r²SCAN_gap_with_the_coupling_eV": 2.27, "valence_top_at": "H", "conduction_bottom_at": "Γ", "valence_spin_splitting_meV": 0, "conduction_spin_splitting_meV": 0, "conduction_spin_splitting_coefficient_α_eV_Å": "under 0.05"}, "structure": {"cell": {"a": 9.074, "c": 6.768}, "sites": [["K", "6c", 0.1358, 0.8642, 0], ["K", "6c", 0.461, 0.539, 0.3282], ["Ba", "2b", "1/3", "2/3", 0.7287], ["O", "2b", "1/3", "2/3", 0.0926], ["O", "6c", 0.1833, 0.8167, 0.6028]], "relaxed_in": "r²SCAN", "starting_structure": "a guess, made by putting other elements into another crystal's structure, and relaxing or resizing it with learned potentials"}, "ground_state": {"method": "r²SCAN", "program": "dft", "energy_above_hull_meV_per_atom": 32, "magnetic_order": "none"}, "notes_on_the_results": {"notes": ["Without the coupling, neither edge is a threefold level that lies clear of the other bands, so no split-off energy is given.", "Spins at the valence edge: the band's two branches lie within 1 meV of each other. The edge is a valley away from the k-points at which time reversal makes them meet, so it has no linear coefficient. Of such points the band comes nearest to the edge at M, 32 meV lower, near which its branches part by 2αk, with α of 0.09 eV Å along [0 1 0] and next to nothing across it.", "Spins at the conduction edge: the band's two branches lie within 1 meV of each other. Near Γ they have no splitting that is linear in k, or one with a coefficient under 0.05 eV Å.", "The remaining notes are on the crystal's structure and ground state.", "Another structure of this formula, one built by analogy in space group P4_2/nmc, lies 32 meV per atom below the crystal."]}, "run_times": {"this_property": ["r²SCAN+SOC single point with band energies (22 atoms, 36 k-points, with a search for the band edges over many further k-points): 97 s on 16 vCPUs (Intel Xeon)."]}}